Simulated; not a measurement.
{"formula": "C9H17NO6", "space_group": "P2_1", "property": "Raman spectrum", "method": {"name": "harmonic modes at Γ, from force constants by displacements in r²SCAN+rVV10, and Born charges and Raman tensors by perturbation theory in r²SCAN, with Placzek's formula for a powder's areas at 532 nm and 300 K, off resonance", "program": "The DFT code, with our own scripts for the modes, their symmetries and their areas", "known_error": "In our tests on 40 insulators, half of 110 measured Raman lines were met within 1.4%, and nine in ten within 7%; the line of largest area was the one that is measured strongest in 8 of 10 crystals (whose spectra we took from memory), and no efficiency was set against a measured one."}, "notes": ["Strongest means of largest area. Widths aren't calculated, and a narrow line may stand taller.", "Only a few kinds of bond are examined in naming a mode's motion, so it may also stretch others.", "Stability away from Γ wasn't calculated.", "The remaining notes are on the crystal's structure and ground state.", "The gap in r²SCAN+rVV10 is typically 20 to 30% too narrow, by our tests."], "caution": "Some of these results are doubtful; see the notes after them.", "values": {"lines_allowed_by_symmetry": 195, "strongest_line_cm-1": 3018, "strongest_line_percent_of_area": 9, "strongest_line_efficiency_1e-9_per_cm_per_sr": 48, "total_efficiency_1e-9_per_cm_per_sr": 530, "lines": [{"frequency_cm-1": 21, "symmetry": "A", "area_percent_of_strongest": null, "kinetic_energy_and_motion": "O 44%, C 44%; shifts C₄H₅O₆ groups"}, {"frequency_cm-1": 42, "symmetry": "A", "area_percent_of_strongest": null, "kinetic_energy_and_motion": "O 50%, C 37%; shifts C₄H₅O₆ groups"}, {"frequency_cm-1": 55, "symmetry": "A", "area_percent_of_strongest": 3, "kinetic_energy_and_motion": "C 62%, O 22%; shifts C₅H₁₂N groups"}, {"frequency_cm-1": 59, "symmetry": "B", "area_percent_of_strongest": "<1", "kinetic_energy_and_motion": "C 56%, O 29%"}, {"frequency_cm-1": 67, "symmetry": "A", "area_percent_of_strongest": 4, "kinetic_energy_and_motion": "C 66%, O 17%; shifts C₅H₁₂N groups"}, {"frequency_cm-1": 73, "symmetry": "B", "area_percent_of_strongest": "<1", "kinetic_energy_and_motion": "O 44%, C 44%; shifts C₄H₅O₆ groups"}, {"frequency_cm-1": 81, "symmetry": "B", "area_percent_of_strongest": 2, "kinetic_energy_and_motion": "C 56%, O 30%"}, {"frequency_cm-1": 91, "symmetry": "B", "area_percent_of_strongest": 2, "kinetic_energy_and_motion": "O 47%, C 40%"}, {"frequency_cm-1": 95, "symmetry": "A", "area_percent_of_strongest": 39, "kinetic_energy_and_motion": "O 65%, C 24%; bends C₄H₅O₆ groups"}, {"frequency_cm-1": 107, "symmetry": "B", "area_percent_of_strongest": 2, "kinetic_energy_and_motion": "O 52%, C 34%"}, {"frequency_cm-1": 111, "symmetry": "A", "area_percent_of_strongest": 5, "kinetic_energy_and_motion": "O 47%, C 36%"}, {"frequency_cm-1": 114, "symmetry": "B", "area_percent_of_strongest": 5, "kinetic_energy_and_motion": "O 44%, C 36%, H 17%"}, {"frequency_cm-1": 115, "symmetry": "A", "area_percent_of_strongest": 7, "kinetic_energy_and_motion": "O 56%, C 29%"}, {"frequency_cm-1": 118, "symmetry": "A", "area_percent_of_strongest": 19, "kinetic_energy_and_motion": "C 45%, O 36%, H 16%"}, {"frequency_cm-1": 127, "symmetry": "B", "area_percent_of_strongest": 3, "kinetic_energy_and_motion": "O 53%, C 29%"}, {"frequency_cm-1": 130, "symmetry": "A", "area_percent_of_strongest": 8, "kinetic_energy_and_motion": "O 47%, C 36%"}, {"frequency_cm-1": 130, "symmetry": "B", "area_percent_of_strongest": 5, "kinetic_energy_and_motion": "O 45%, C 32%"}, {"frequency_cm-1": 135, "symmetry": "B", "area_percent_of_strongest": "<1", "kinetic_energy_and_motion": "O 43%, C 38%, H 16%"}, {"frequency_cm-1": 137, "symmetry": "B", "area_percent_of_strongest": 3, "kinetic_energy_and_motion": "C 43%, O 31%, H 19%"}, {"frequency_cm-1": 139, "symmetry": "A", "area_percent_of_strongest": 6, "kinetic_energy_and_motion": "C 44%, H 29%, O 24%; turns C₅H₁₂N groups"}, {"frequency_cm-1": 147, "symmetry": "A", "area_percent_of_strongest": 15, "kinetic_energy_and_motion": "O 56%, C 31%"}, {"frequency_cm-1": 155, "symmetry": "A", "area_percent_of_strongest": 11, "kinetic_energy_and_motion": "O 61%, C 19%"}, {"frequency_cm-1": 157, "symmetry": "B", "area_percent_of_strongest": 3, "kinetic_energy_and_motion": "O 52%, C 22%, H 20%"}, {"frequency_cm-1": 167, "symmetry": "A", "area_percent_of_strongest": 5, "kinetic_energy_and_motion": "O 51%, C 31%"}, {"frequency_cm-1": 167, "symmetry": "B", "area_percent_of_strongest": 3, "kinetic_energy_and_motion": "O 77%, C 15%"}, {"frequency_cm-1": 177, "symmetry": "B", "area_percent_of_strongest": "<1", "kinetic_energy_and_motion": "C 34%, O 33%, H 24%"}, {"frequency_cm-1": 179, "symmetry": "A", "area_percent_of_strongest": 2, "kinetic_energy_and_motion": "O 45%, H 23%, C 23%"}, {"frequency_cm-1": 197, "symmetry": "A", "area_percent_of_strongest": 3, "kinetic_energy_and_motion": "O 72%, C 17%; bends C₄H₅O₆ groups"}, {"frequency_cm-1": 197, "symmetry": "B", "area_percent_of_strongest": 2, "kinetic_energy_and_motion": "O 73%, C 16%; bends C₄H₅O₆ groups"}, {"frequency_cm-1": 219, "symmetry": "A", "area_percent_of_strongest": 5, "kinetic_energy_and_motion": "C 38%, H 35%, O 27%; bends C₅H₁₂N groups"}, {"frequency_cm-1": 220, "symmetry": "B", "area_percent_of_strongest": 1, "kinetic_energy_and_motion": "C 43%, H 40%, O 16%; bends C₅H₁₂N groups"}, {"frequency_cm-1": 242, "symmetry": "A", "area_percent_of_strongest": 2, "kinetic_energy_and_motion": "H 34%, O 28%, N 21%"}, {"frequency_cm-1": 246, "symmetry": "B", "area_percent_of_strongest": 6, "kinetic_energy_and_motion": "O 36%, H 31%, N 20%"}, {"frequency_cm-1": 263, "symmetry": "B", "area_percent_of_strongest": 1, "kinetic_energy_and_motion": "H 78%; bends C₅H₁₂N groups"}, {"frequency_cm-1": 263, "symmetry": "A", "area_percent_of_strongest": "<1", "kinetic_energy_and_motion": "H 79%; bends C₅H₁₂N groups"}, {"frequency_cm-1": 270, "symmetry": "A", "area_percent_of_strongest": 2, "kinetic_energy_and_motion": "O 89%; bends C₄H₅O₆ groups"}, {"frequency_cm-1": 271, "symmetry": "B", "area_percent_of_strongest": "<1", "kinetic_energy_and_motion": "O 89%; bends C₄H₅O₆ groups"}, {"frequency_cm-1": 303, "symmetry": "A", "area_percent_of_strongest": 2, "kinetic_energy_and_motion": "O 80%; bends C₄H₅O₆ groups"}, {"frequency_cm-1": 303, "symmetry": "B", "area_percent_of_strongest": "<1", "kinetic_energy_and_motion": "O 81%; bends C₄H₅O₆ groups"}, {"frequency_cm-1": 334, "symmetry": "B", "area_percent_of_strongest": 1, "kinetic_energy_and_motion": "C 53%, H 38%; bends C₅H₁₂N groups"}, {"frequency_cm-1": 335, "symmetry": "A", "area_percent_of_strongest": 2, "kinetic_energy_and_motion": "C 52%, H 38%; bends C₅H₁₂N groups"}, {"frequency_cm-1": 362, "symmetry": "A", "area_percent_of_strongest": 2, "kinetic_energy_and_motion": "O 82%; bends C₄H₅O₆ groups"}, {"frequency_cm-1": 363, "symmetry": "B", "area_percent_of_strongest": 2, "kinetic_energy_and_motion": "O 82%; bends C₄H₅O₆ groups"}, {"frequency_cm-1": 408, "symmetry": "A", "area_percent_of_strongest": "<1", "kinetic_energy_and_motion": "O 62%, C 23%, H 16%; bends C₄H₅O₆ groups"}, {"frequency_cm-1": 409, "symmetry": "B", "area_percent_of_strongest": "<1", "kinetic_energy_and_motion": "O 61%, C 22%, H 16%; bends C₄H₅O₆ groups"}, {"frequency_cm-1": 461, "symmetry": "A", "area_percent_of_strongest": 3, "kinetic_energy_and_motion": "H 54%, C 33%; bends C₅H₁₂N groups"}, {"frequency_cm-1": 461, "symmetry": "B", "area_percent_of_strongest": 2, "kinetic_energy_and_motion": "H 48%, C 41%; bends C₅H₁₂N groups"}, {"frequency_cm-1": 463, "symmetry": "A", "area_percent_of_strongest": 2, "kinetic_energy_and_motion": "H 63%, C 19%, O 15%; bends C₄H₅O₆ groups"}, {"frequency_cm-1": 467, "symmetry": "B", "area_percent_of_strongest": "<1", "kinetic_energy_and_motion": "H 67%, O 20%; bends C₄H₅O₆ groups"}, {"frequency_cm-1": 523, "symmetry": "A", "area_percent_of_strongest": 5, "kinetic_energy_and_motion": "O 61%, H 22%, C 16%; bends C₄H₅O₆ groups"}, {"frequency_cm-1": 523, "symmetry": "B", "area_percent_of_strongest": 3, "kinetic_energy_and_motion": "O 59%, H 24%, C 17%; bends C₄H₅O₆ groups"}, {"frequency_cm-1": 549, "symmetry": "A", "area_percent_of_strongest": 9, "kinetic_energy_and_motion": "C 60%, H 35%; bends C₅H₁₂N groups"}, {"frequency_cm-1": 549, "symmetry": "B", "area_percent_of_strongest": "<1", "kinetic_energy_and_motion": "C 59%, H 35%; bends C₅H₁₂N groups"}, {"frequency_cm-1": 566, "symmetry": "A", "area_percent_of_strongest": 1, "kinetic_energy_and_motion": "O 60%, C 36%; bends C₄H₅O₆ groups"}, {"frequency_cm-1": 568, "symmetry": "B", "area_percent_of_strongest": 1, "kinetic_energy_and_motion": "O 60%, C 36%; bends C₄H₅O₆ groups"}, {"frequency_cm-1": 610, "symmetry": "A", "area_percent_of_strongest": 3, "kinetic_energy_and_motion": "C 55%, O 33%; bends C₄H₅O₆ groups"}, {"frequency_cm-1": 610, "symmetry": "B", "area_percent_of_strongest": 2, "kinetic_energy_and_motion": "C 54%, O 33%; bends C₄H₅O₆ groups"}, {"frequency_cm-1": 614, "symmetry": "A", "area_percent_of_strongest": 8, "kinetic_energy_and_motion": "O 51%, C 42%; bends C₄H₅O₆ groups"}, {"frequency_cm-1": 615, "symmetry": "B", "area_percent_of_strongest": "<1", "kinetic_energy_and_motion": "O 51%, C 42%; bends C₄H₅O₆ groups"}, {"frequency_cm-1": 640, "symmetry": "A", "area_percent_of_strongest": 3, "kinetic_energy_and_motion": "C 52%, H 33%; bends C₅H₁₂N groups"}, {"frequency_cm-1": 640, "symmetry": "B", "area_percent_of_strongest": 2, "kinetic_energy_and_motion": "C 52%, H 33%; bends C₅H₁₂N groups"}, {"frequency_cm-1": 681, "symmetry": "A", "area_percent_of_strongest": 2, "kinetic_energy_and_motion": "O 46%, C 35%, H 19%; bends C₄H₅O₆ groups"}, {"frequency_cm-1": 681, "symmetry": "B", "area_percent_of_strongest": 1, "kinetic_energy_and_motion": "O 47%, C 35%, H 19%; bends C₄H₅O₆ groups"}, {"frequency_cm-1": 746, "symmetry": "A", "area_percent_of_strongest": 2, "kinetic_energy_and_motion": "H 84%; bends C₄H₅O₆ groups"}, {"frequency_cm-1": 746, "symmetry": "B", "area_percent_of_strongest": "<1", "kinetic_energy_and_motion": "H 84%; bends C₄H₅O₆ groups"}, {"frequency_cm-1": 792, "symmetry": "A", "area_percent_of_strongest": 7, "kinetic_energy_and_motion": "O 51%, C 39%; bends C₄H₅O₆ groups"}, {"frequency_cm-1": 792, "symmetry": "B", "area_percent_of_strongest": 2, "kinetic_energy_and_motion": "O 48%, C 38%; bends C₄H₅O₆ groups"}, {"frequency_cm-1": 807, "symmetry": "A", "area_percent_of_strongest": 8, "kinetic_energy_and_motion": "H 59%, C 30%; bends C₅H₁₂N groups"}, {"frequency_cm-1": 808, "symmetry": "B", "area_percent_of_strongest": 1, "kinetic_energy_and_motion": "H 55%, C 31%; bends C₅H₁₂N groups"}, {"frequency_cm-1": 838, "symmetry": "B", "area_percent_of_strongest": 3, "kinetic_energy_and_motion": "H 44%, C 43%; bends C₅H₁₂N groups"}, {"frequency_cm-1": 839, "symmetry": "A", "area_percent_of_strongest": 2, "kinetic_energy_and_motion": "H 48%, C 37%; bends C₅H₁₂N groups"}, {"frequency_cm-1": 841, "symmetry": "B", "area_percent_of_strongest": "<1", "kinetic_energy_and_motion": "C 48%, H 23%, N 15%"}, {"frequency_cm-1": 842, "symmetry": "A", "area_percent_of_strongest": "<1", "kinetic_energy_and_motion": "C 60%, O 22%, H 15%; bends C₄H₅O₆ groups"}, {"frequency_cm-1": 847, "symmetry": "A", "area_percent_of_strongest": 11, "kinetic_energy_and_motion": "H 51%, C 30%, N 18%; bends C₅H₁₂N groups"}, {"frequency_cm-1": 848, "symmetry": "B", "area_percent_of_strongest": "<1", "kinetic_energy_and_motion": "H 48%, C 36%"}, {"frequency_cm-1": 892, "symmetry": "A", "area_percent_of_strongest": 10, "kinetic_energy_and_motion": "C 60%, H 21%, O 19%"}, {"frequency_cm-1": 892, "symmetry": "B", "area_percent_of_strongest": 3, "kinetic_energy_and_motion": "C 60%, H 21%, O 19%"}, {"frequency_cm-1": 902, "symmetry": "A", "area_percent_of_strongest": 4, "kinetic_energy_and_motion": "C 48%, O 33%, H 18%; stretches C–C"}, {"frequency_cm-1": 902, "symmetry": "B", "area_percent_of_strongest": 1, "kinetic_energy_and_motion": "C 48%, O 34%, H 17%; stretches C–C"}, {"frequency_cm-1": 907, "symmetry": "B", "area_percent_of_strongest": "<1", "kinetic_energy_and_motion": "C 44%, H 34%, N 19%"}, {"frequency_cm-1": 908, "symmetry": "A", "area_percent_of_strongest": 6, "kinetic_energy_and_motion": "C 44%, H 34%, N 18%"}, {"frequency_cm-1": 913, "symmetry": "B", "area_percent_of_strongest": 1, "kinetic_energy_and_motion": "C 61%, H 38%"}, {"frequency_cm-1": 913, "symmetry": "A", "area_percent_of_strongest": 13, "kinetic_energy_and_motion": "C 62%, H 37%"}, {"frequency_cm-1": 960, "symmetry": "B", "area_percent_of_strongest": "<1", "kinetic_energy_and_motion": "H 72%, C 19%; bends C₅H₁₂N groups"}, {"frequency_cm-1": 960, "symmetry": "A", "area_percent_of_strongest": 1, "kinetic_energy_and_motion": "H 72%, C 19%; bends C₅H₁₂N groups"}, {"frequency_cm-1": 986, "symmetry": "A", "area_percent_of_strongest": "<1", "kinetic_energy_and_motion": "H 55%, C 37%; bends C₅H₁₂N groups"}, {"frequency_cm-1": 986, "symmetry": "B", "area_percent_of_strongest": 2, "kinetic_energy_and_motion": "H 55%, C 38%; bends C₅H₁₂N groups"}, {"frequency_cm-1": 998, "symmetry": "A", "area_percent_of_strongest": 5, "kinetic_energy_and_motion": "C 47%, H 35%, O 15%"}, {"frequency_cm-1": 998, "symmetry": "B", "area_percent_of_strongest": "<1", "kinetic_energy_and_motion": "C 48%, H 34%, O 16%"}, {"frequency_cm-1": 1007, "symmetry": "B", "area_percent_of_strongest": "<1", "kinetic_energy_and_motion": "H 53%, C 33%; bends C₅H₁₂N groups"}, {"frequency_cm-1": 1007, "symmetry": "A", "area_percent_of_strongest": 3, "kinetic_energy_and_motion": "H 51%, C 34%"}, {"frequency_cm-1": 1042, "symmetry": "B", "area_percent_of_strongest": "<1", "kinetic_energy_and_motion": "H 49%, C 44%"}, {"frequency_cm-1": 1042, "symmetry": "A", "area_percent_of_strongest": 3, "kinetic_energy_and_motion": "H 49%, C 44%"}, {"frequency_cm-1": 1058, "symmetry": "A", "area_percent_of_strongest": 6, "kinetic_energy_and_motion": "H 57%, C 40%; bends C₅H₁₂N groups"}, {"frequency_cm-1": 1059, "symmetry": "B", "area_percent_of_strongest": "<1", "kinetic_energy_and_motion": "H 57%, C 40%; bends C₅H₁₂N groups"}, {"frequency_cm-1": 1080, "symmetry": "B", "area_percent_of_strongest": 3, "kinetic_energy_and_motion": "C 59%, O 30%; stretches C–O"}, {"frequency_cm-1": 1080, "symmetry": "A", "area_percent_of_strongest": "<1", "kinetic_energy_and_motion": "C 59%, O 30%; stretches C–O"}, {"frequency_cm-1": 1108, "symmetry": "A", "area_percent_of_strongest": 2, "kinetic_energy_and_motion": "C 52%, H 46%; bends C₅H₁₂N groups"}, {"frequency_cm-1": 1108, "symmetry": "B", "area_percent_of_strongest": "<1", "kinetic_energy_and_motion": "C 52%, H 45%; bends C₅H₁₂N groups"}, {"frequency_cm-1": 1130, "symmetry": "A", "area_percent_of_strongest": 5, "kinetic_energy_and_motion": "C 59%, O 25%, H 16%; stretches C–O"}, {"frequency_cm-1": 1133, "symmetry": "B", "area_percent_of_strongest": 2, "kinetic_energy_and_motion": "C 58%, O 24%, H 18%; stretches C–O"}, {"frequency_cm-1": 1162, "symmetry": "A", "area_percent_of_strongest": 2, "kinetic_energy_and_motion": "C 49%, H 47%; bends C₅H₁₂N groups"}, {"frequency_cm-1": 1164, "symmetry": "B", "area_percent_of_strongest": 2, "kinetic_energy_and_motion": "C 49%, H 47%; bends C₅H₁₂N groups"}, {"frequency_cm-1": 1204, "symmetry": "A", "area_percent_of_strongest": 5, "kinetic_energy_and_motion": "H 52%, C 25%, O 22%"}, {"frequency_cm-1": 1210, "symmetry": "B", "area_percent_of_strongest": 2, "kinetic_energy_and_motion": "H 58%, C 31%"}, {"frequency_cm-1": 1211, "symmetry": "A", "area_percent_of_strongest": 4, "kinetic_energy_and_motion": "H 68%, C 31%; bends C₅H₁₂N groups"}, {"frequency_cm-1": 1211, "symmetry": "B", "area_percent_of_strongest": 2, "kinetic_energy_and_motion": "H 66%, C 24%"}, {"frequency_cm-1": 1229, "symmetry": "A", "area_percent_of_strongest": 2, "kinetic_energy_and_motion": "H 71%, C 26%; bends C₅H₁₂N groups"}, {"frequency_cm-1": 1229, "symmetry": "B", "area_percent_of_strongest": 2, "kinetic_energy_and_motion": "H 72%, C 26%; bends C₅H₁₂N groups"}, {"frequency_cm-1": 1244, "symmetry": "A", "area_percent_of_strongest": 5, "kinetic_energy_and_motion": "H 76%, C 17%; bends C₄H₅O₆ groups"}, {"frequency_cm-1": 1249, "symmetry": "B", "area_percent_of_strongest": 3, "kinetic_energy_and_motion": "H 75%, C 18%; bends C₄H₅O₆ groups"}, {"frequency_cm-1": 1261, "symmetry": "A", "area_percent_of_strongest": 2, "kinetic_energy_and_motion": "H 67%, C 25%; bends C₅H₁₂N groups"}, {"frequency_cm-1": 1261, "symmetry": "B", "area_percent_of_strongest": 1, "kinetic_energy_and_motion": "H 69%, C 24%; bends C₅H₁₂N groups"}, {"frequency_cm-1": 1266, "symmetry": "A", "area_percent_of_strongest": 5, "kinetic_energy_and_motion": "H 56%, C 30%"}, {"frequency_cm-1": 1268, "symmetry": "B", "area_percent_of_strongest": 1, "kinetic_energy_and_motion": "H 48%, C 33%, O 19%"}, {"frequency_cm-1": 1301, "symmetry": "A", "area_percent_of_strongest": 2, "kinetic_energy_and_motion": "H 73%, C 27%; bends C₅H₁₂N groups"}, {"frequency_cm-1": 1301, "symmetry": "B", "area_percent_of_strongest": 1, "kinetic_energy_and_motion": "H 72%, C 27%; bends C₅H₁₂N groups"}, {"frequency_cm-1": 1305, "symmetry": "B", "area_percent_of_strongest": 1, "kinetic_energy_and_motion": "H 86%; bends C₄H₅O₆ groups"}, {"frequency_cm-1": 1305, "symmetry": "A", "area_percent_of_strongest": 3, "kinetic_energy_and_motion": "H 85%; bends C₄H₅O₆ groups"}, {"frequency_cm-1": 1315, "symmetry": "A", "area_percent_of_strongest": 9, "kinetic_energy_and_motion": "H 84%"}, {"frequency_cm-1": 1319, "symmetry": "B", "area_percent_of_strongest": "<1", "kinetic_energy_and_motion": "H 83%"}, {"frequency_cm-1": 1323, "symmetry": "B", "area_percent_of_strongest": "<1", "kinetic_energy_and_motion": "H 88%"}, {"frequency_cm-1": 1325, "symmetry": "A", "area_percent_of_strongest": 2, "kinetic_energy_and_motion": "H 84%; bends C₄H₅O₆ groups"}, {"frequency_cm-1": 1329, "symmetry": "B", "area_percent_of_strongest": "<1", "kinetic_energy_and_motion": "H 78%, C 18%; bends C₄H₅O₆ groups"}, {"frequency_cm-1": 1330, "symmetry": "A", "area_percent_of_strongest": 9, "kinetic_energy_and_motion": "H 82%; bends C₄H₅O₆ groups"}, {"frequency_cm-1": 1338, "symmetry": "A", "area_percent_of_strongest": "<1", "kinetic_energy_and_motion": "H 80%, C 19%; bends C₅H₁₂N groups"}, {"frequency_cm-1": 1338, "symmetry": "B", "area_percent_of_strongest": "<1", "kinetic_energy_and_motion": "H 79%, C 20%; bends C₅H₁₂N groups"}, {"frequency_cm-1": 1364, "symmetry": "A", "area_percent_of_strongest": "<1", "kinetic_energy_and_motion": "H 70%, C 27%; bends C₅H₁₂N groups"}, {"frequency_cm-1": 1364, "symmetry": "B", "area_percent_of_strongest": 1, "kinetic_energy_and_motion": "H 70%, C 27%; bends C₅H₁₂N groups"}, {"frequency_cm-1": 1375, "symmetry": "B", "area_percent_of_strongest": "<1", "kinetic_energy_and_motion": "H 74%, C 23%; bends C₅H₁₂N groups"}, {"frequency_cm-1": 1376, "symmetry": "A", "area_percent_of_strongest": "<1", "kinetic_energy_and_motion": "H 74%, C 24%; bends C₅H₁₂N groups"}, {"frequency_cm-1": 1383, "symmetry": "A", "area_percent_of_strongest": 4, "kinetic_energy_and_motion": "H 68%, C 25%; bends C₄H₅O₆ groups"}, {"frequency_cm-1": 1384, "symmetry": "B", "area_percent_of_strongest": 4, "kinetic_energy_and_motion": "H 63%, C 30%"}, {"frequency_cm-1": 1386, "symmetry": "A", "area_percent_of_strongest": 3, "kinetic_energy_and_motion": "H 69%, C 25%; bends C₅H₁₂N groups"}, {"frequency_cm-1": 1388, "symmetry": "B", "area_percent_of_strongest": 2, "kinetic_energy_and_motion": "H 72%, C 22%; bends C₅H₁₂N groups"}, {"frequency_cm-1": 1395, "symmetry": "A", "area_percent_of_strongest": 17, "kinetic_energy_and_motion": "C 45%, H 36%, O 19%"}, {"frequency_cm-1": 1397, "symmetry": "B", "area_percent_of_strongest": "<1", "kinetic_energy_and_motion": "C 46%, H 34%, O 20%; stretches C–O"}, {"frequency_cm-1": 1401, "symmetry": "B", "area_percent_of_strongest": 1, "kinetic_energy_and_motion": "H 77%, C 21%; bends C₅H₁₂N groups"}, {"frequency_cm-1": 1401, "symmetry": "A", "area_percent_of_strongest": 2, "kinetic_energy_and_motion": "H 74%, C 23%; bends C₅H₁₂N groups"}, {"frequency_cm-1": 1439, "symmetry": "A", "area_percent_of_strongest": 5, "kinetic_energy_and_motion": "H 63%, C 22%"}, {"frequency_cm-1": 1449, "symmetry": "B", "area_percent_of_strongest": 2, "kinetic_energy_and_motion": "H 70%, C 18%"}, {"frequency_cm-1": 1452, "symmetry": "B", "area_percent_of_strongest": 3, "kinetic_energy_and_motion": "H 86%; bends C₅H₁₂N groups"}, {"frequency_cm-1": 1453, "symmetry": "A", "area_percent_of_strongest": 6, "kinetic_energy_and_motion": "H 85%; bends C₅H₁₂N groups"}, {"frequency_cm-1": 1462, "symmetry": "A", "area_percent_of_strongest": 1, "kinetic_energy_and_motion": "H 86%; bends C₅H₁₂N groups"}, {"frequency_cm-1": 1463, "symmetry": "B", "area_percent_of_strongest": "<1", "kinetic_energy_and_motion": "H 84%; bends C₅H₁₂N groups"}, {"frequency_cm-1": 1471, "symmetry": "A", "area_percent_of_strongest": 3, "kinetic_energy_and_motion": "H 73%, C 20%; bends C₅H₁₂N groups"}, {"frequency_cm-1": 1473, "symmetry": "B", "area_percent_of_strongest": "<1", "kinetic_energy_and_motion": "H 84%; bends C₅H₁₂N groups"}, {"frequency_cm-1": 1484, "symmetry": "A", "area_percent_of_strongest": "<1", "kinetic_energy_and_motion": "H 85%; bends C₅H₁₂N groups"}, {"frequency_cm-1": 1486, "symmetry": "B", "area_percent_of_strongest": 5, "kinetic_energy_and_motion": "H 90%; bends C₅H₁₂N groups"}, {"frequency_cm-1": 1488, "symmetry": "B", "area_percent_of_strongest": 4, "kinetic_energy_and_motion": "H 62%, C 26%"}, {"frequency_cm-1": 1489, "symmetry": "A", "area_percent_of_strongest": 3, "kinetic_energy_and_motion": "H 75%, C 18%; bends C₅H₁₂N groups"}, {"frequency_cm-1": 1492, "symmetry": "A", "area_percent_of_strongest": 2, "kinetic_energy_and_motion": "H 84%; bends C₅H₁₂N groups"}, {"frequency_cm-1": 1492, "symmetry": "B", "area_percent_of_strongest": 2, "kinetic_energy_and_motion": "H 79%, C 16%; bends C₅H₁₂N groups"}, {"frequency_cm-1": 1500, "symmetry": "B", "area_percent_of_strongest": "<1", "kinetic_energy_and_motion": "H 88%; bends C₅H₁₂N groups"}, {"frequency_cm-1": 1504, "symmetry": "A", "area_percent_of_strongest": 5, "kinetic_energy_and_motion": "H 88%; bends C₅H₁₂N groups"}, {"frequency_cm-1": 1510, "symmetry": "A", "area_percent_of_strongest": 2, "kinetic_energy_and_motion": "H 73%, C 22%; bends C₄H₅O₆ groups"}, {"frequency_cm-1": 1515, "symmetry": "B", "area_percent_of_strongest": 2, "kinetic_energy_and_motion": "H 72%, C 23%; bends C₄H₅O₆ groups"}, {"frequency_cm-1": 1671, "symmetry": "A", "area_percent_of_strongest": 7, "kinetic_energy_and_motion": "H 54%, C 30%"}, {"frequency_cm-1": 1673, "symmetry": "B", "area_percent_of_strongest": 2, "kinetic_energy_and_motion": "H 51%, C 32%, O 15%"}, {"frequency_cm-1": 1696, "symmetry": "A", "area_percent_of_strongest": 8, "kinetic_energy_and_motion": "H 47%, C 34%, O 16%"}, {"frequency_cm-1": 1698, "symmetry": "B", "area_percent_of_strongest": 3, "kinetic_energy_and_motion": "H 51%, C 32%, O 15%"}, {"frequency_cm-1": 1834, "symmetry": "A", "area_percent_of_strongest": 8, "kinetic_energy_and_motion": "H 41%, C 39%, O 19%; stretches C–O"}, {"frequency_cm-1": 1845, "symmetry": "B", "area_percent_of_strongest": 2, "kinetic_energy_and_motion": "C 41%, H 38%, O 20%; stretches C–O"}, {"frequency_cm-1": 3015, "symmetry": "A", "area_percent_of_strongest": 7, "kinetic_energy_and_motion": "H 93%; stretches C–H"}, {"frequency_cm-1": 3015, "symmetry": "B", "area_percent_of_strongest": 6, "kinetic_energy_and_motion": "H 93%; stretches C–H"}, {"frequency_cm-1": 3018, "symmetry": "A", "area_percent_of_strongest": 100, "kinetic_energy_and_motion": "H 93%; stretches C–H"}, {"frequency_cm-1": 3018, "symmetry": "B", "area_percent_of_strongest": 7, "kinetic_energy_and_motion": "H 93%; stretches C–H"}, {"frequency_cm-1": 3023, "symmetry": "A", "area_percent_of_strongest": 31, "kinetic_energy_and_motion": "H 93%; stretches C–H"}, {"frequency_cm-1": 3024, "symmetry": "B", "area_percent_of_strongest": 4, "kinetic_energy_and_motion": "H 93%; stretches C–H"}, {"frequency_cm-1": 3035, "symmetry": "A", "area_percent_of_strongest": 71, "kinetic_energy_and_motion": "H 97%; stretches C–H symmetrically"}, {"frequency_cm-1": 3035, "symmetry": "B", "area_percent_of_strongest": 1, "kinetic_energy_and_motion": "H 97%; stretches C–H symmetrically"}, {"frequency_cm-1": 3038, "symmetry": "A", "area_percent_of_strongest": 14, "kinetic_energy_and_motion": "H 94%; stretches C–H"}, {"frequency_cm-1": 3039, "symmetry": "B", "area_percent_of_strongest": 3, "kinetic_energy_and_motion": "H 94%; stretches C–H"}, {"frequency_cm-1": 3058, "symmetry": "A", "area_percent_of_strongest": 13, "kinetic_energy_and_motion": "H 92%; stretches C–H"}, {"frequency_cm-1": 3058, "symmetry": "B", "area_percent_of_strongest": 8, "kinetic_energy_and_motion": "H 92%; stretches C–H"}, {"frequency_cm-1": 3080, "symmetry": "A", "area_percent_of_strongest": 37, "kinetic_energy_and_motion": "H 95%; stretches C–H symmetrically"}, {"frequency_cm-1": 3080, "symmetry": "B", "area_percent_of_strongest": 11, "kinetic_energy_and_motion": "H 95%; stretches C–H symmetrically"}, {"frequency_cm-1": 3100, "symmetry": "A", "area_percent_of_strongest": 20, "kinetic_energy_and_motion": "H 91%; stretches C–H antisymmetrically"}, {"frequency_cm-1": 3101, "symmetry": "B", "area_percent_of_strongest": 7, "kinetic_energy_and_motion": "H 91%; stretches C–H antisymmetrically"}, {"frequency_cm-1": 3103, "symmetry": "A", "area_percent_of_strongest": 16, "kinetic_energy_and_motion": "H 92%"}, {"frequency_cm-1": 3106, "symmetry": "B", "area_percent_of_strongest": 17, "kinetic_energy_and_motion": "H 91%; stretches N–H"}, {"frequency_cm-1": 3109, "symmetry": "B", "area_percent_of_strongest": 9, "kinetic_energy_and_motion": "H 91%; stretches C–H antisymmetrically"}, {"frequency_cm-1": 3109, "symmetry": "A", "area_percent_of_strongest": 5, "kinetic_energy_and_motion": "H 91%; stretches C–H antisymmetrically"}, {"frequency_cm-1": 3127, "symmetry": "A", "area_percent_of_strongest": 10, "kinetic_energy_and_motion": "H 91%; stretches C–H antisymmetrically"}, {"frequency_cm-1": 3127, "symmetry": "B", "area_percent_of_strongest": 10, "kinetic_energy_and_motion": "H 91%; stretches C–H antisymmetrically"}, {"frequency_cm-1": 3134, "symmetry": "A", "area_percent_of_strongest": 9, "kinetic_energy_and_motion": "H 90%; stretches C–H antisymmetrically"}, {"frequency_cm-1": 3134, "symmetry": "B", "area_percent_of_strongest": 7, "kinetic_energy_and_motion": "H 90%; stretches C–H antisymmetrically"}, {"frequency_cm-1": 3141, "symmetry": "A", "area_percent_of_strongest": 30, "kinetic_energy_and_motion": "H 92%; stretches C–H"}, {"frequency_cm-1": 3141, "symmetry": "B", "area_percent_of_strongest": 5, "kinetic_energy_and_motion": "H 92%; stretches C–H"}, {"frequency_cm-1": 3192, "symmetry": "A", "area_percent_of_strongest": 28, "kinetic_energy_and_motion": "H 94%; stretches N–H"}, {"frequency_cm-1": 3202, "symmetry": "B", "area_percent_of_strongest": 8, "kinetic_energy_and_motion": "H 94%; stretches N–H"}, {"frequency_cm-1": 3418, "symmetry": "A", "area_percent_of_strongest": 37, "kinetic_energy_and_motion": "H 94%; stretches O–H"}, {"frequency_cm-1": 3418, "symmetry": "B", "area_percent_of_strongest": 4, "kinetic_energy_and_motion": "H 94%; stretches O–H"}, {"frequency_cm-1": 3601, "symmetry": "A", "area_percent_of_strongest": 23, "kinetic_energy_and_motion": "H 94%; stretches O–H"}, {"frequency_cm-1": 3601, "symmetry": "B", "area_percent_of_strongest": 3, "kinetic_energy_and_motion": "H 94%; stretches O–H"}], "optical_modes_by_where_symmetry_allows_them": {"Raman and infrared": "98A + 97B"}, "mean_electronic_permittivity": 2.5}, "structure": {"cell": {"a": 4.753, "b": 16.596, "c": 6.528, "beta": 100.17}, "sites": [["C", "2a", -0.0043, 0, 0.2724], ["C", "2a", 0.0178, 0.7551, 0.1664], ["C", "2a", 0.0573, 0.1655, 0.8216], ["C", "2a", 0.1327, 0.9499, 0.6321], ["C", "2a", 0.1987, 0.2051, 0.1763], ["C", "2a", 0.2927, 0.1525, 1.0103], ["C", "2a", 0.2481, 0.9758, 0.4371], ["C", "2a", 0.3817, 0.9345, 0.8086], ["C", "2a", 0.4237, 0.2219, 0.3662], ["H", "2a", 0.0079, 0.1789, 0.2217], ["H", "2a", 0.0471, 0.8136, 0.8837], ["H", "2a", 0.0157, 1.0018, 0.6791], ["H", "2a", 0.0774, 0.2933, 0.7284], ["H", "2a", 0.1276, 0.628, 0.1647], ["H", "2a", 0.1218, 0.1506, 0.6741], ["H", "2a", 0.2319, 0.3979, 0.4794], ["H", "2a", 0.3229, 0.0899, 0.0583], ["H", "2a", 0.2465, 0.7671, 0.1961], ["H", "2a", 0.2765, 0.318, 0.0553], ["H", "2a", 0.2168, 0.4747, 1.0115], ["H", "2a", 0.3376, 0.2575, 0.4811], ["H", "2a", 0.38, 0.9093, 0.2231], ["H", "2a", 0.3805, 0.0296, 0.4763], ["H", "2a", 0.4996, 0.1738, 0.9798], ["H", "2a", 0.395, 0.7548, 0.6746], ["H", "2a", 0.4973, 0.6646, 0.5642], ["O", "2a", 0.0276, 0.4576, 0.8978], ["O", "2a", 0.0444, 0.3815, 0.4025], ["O", "2a", 0.1635, 0.5544, 0.6945], ["O", "2a", 0.3943, 0.8706, 0.9129], ["O", "2a", 0.4158, 0.9127, 0.3743], ["O", "2a", 0.4371, 0.491, 0.1621], ["N", "2a", 0.1015, 0.2805, 0.0537]], "relaxed_in": "r²SCAN+rVV10", "starting_structure": "a measured one from the Crystallography Open Database"}, "ground_state": {"method": "r²SCAN+rVV10", "program": "dft", "energy_above_hull_meV_per_atom": 132, "magnetic_order": "none"}, "notes_on_the_results": {"notes": ["Its lines under 50 cm⁻¹ aren't counted among the strongest, in the shares or in the efficiencies. They lie close to the laser's own line, and their areas go nearly as the inverse square of an unsure frequency. As calculated, and in percent of the strongest line above 50 cm⁻¹, those areas are 2 at 21 and 4 at 42 cm⁻¹.", "The line at 3035 cm⁻¹ is 71% as strong as the strongest, so the calculation's error could make them change places.", "In the vibration at 3018 cm⁻¹, with the largest move of an atom taken as 0.1 Å, the first-order changes of length include 0.00 to +0.11 Å for C–H (1.09 to 1.10 Å long).", "For the three strongest lines above 50 cm⁻¹, the sites with at least 15% of the kinetic energy are: H15 (77%) in the A line at 3018 cm⁻¹; H16 (39%), H17 (35%) and H12 (21%) in the A line at 3035 cm⁻¹; O3 (28%) and O1 (18%) in the A line at 95 cm⁻¹. An element's sites are numbered in the structure's order.", "Polar modes are given at their transverse frequencies, with only the Raman area that is scattered within about 15 cm⁻¹ of those. Their longitudinal and oblique waves scatter at other frequencies, up to 3607 cm⁻¹, and are left out of the lines, the total and the shares.", "The remaining notes are on the crystal's structure and ground state.", "Its volume ends 7% smaller than in the measured structure from which it began. The calculation leaves out thermal and zero-point expansion."]}, "run_times": {"this_property": ["r²SCAN+rVV10 finite-difference Γ-point phonons with their ground state (66 atoms, 20 k-points): 20 min on 16 vCPUs (Intel Xeon).", "r²SCAN DFPT permittivity and Born charges with their ground state (66 atoms, 20 k-points, further k-points of its own for the field's response): 41 s on 16 vCPUs (Intel Xeon).", "r²SCAN DFPT Raman tensors and χ⁽²⁾ with their ground state (66 atoms, 12 k-points, 24-point k-mesh for the density and further k-points of its own for the field's response): 1.7 min on 16 vCPUs (Intel Xeon).", "Together these used 5.9 vCPU-hours."]}}